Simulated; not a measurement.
{"formula": "CoAl3O6", "space_group": "R3", "property": "band gap", "method": {"name": "HSE06, without phonons or spin–orbit coupling, but for the values that name the coupling", "program": "dft", "known_error": "In our tests on eight compounds of Cr, Fe, Co or Ni without moments, HSE06's gap was always wider than the measured one, by 0.5 to 2.3 eV, about as much as it lay above plain r²SCAN's."}, "notes": ["If this gap lies between the filled and the empty d levels of Co, HSE06 may overstate it, since in pyrite it sets such levels over 1 eV farther apart than GW does (Zhang and Jiang, 2021, Front. Chem. 9, 747972).", "HSE06's band edges were sought on its k-mesh, at points where the ground state's bands lie at or near their edges, and where its own levels pointed to a narrower gap. So a place that symmetry doesn't fix is usually taken from those bands, and is only rough.", "Coordinates of k are in the reciprocal axes of the conventional cell."], "values": {"band_gap_eV": 4.77, "gap_type": "indirect", "valence_top_at": "zone-boundary point k = (0, 0.5, 1)", "conduction_bottom_at": "near k = (0.16, 0.18, 0.93)", "least_direct_gap_eV": 4.81, "least_direct_gap_at": "near k = (0.14, 0.25, 0.88)", "band_gap_with_spin_orbit_eV": 4.76}, "structure": {"cell": {"a": 4.764, "c": 12.998}, "sites": [["Co", "3a", 0, 0, 0], ["Al", "3a", 0, 0, 0.199], ["Al", "3a", 0, 0, 0.4934], ["Al", "3a", 0, 0, 0.6947], ["O", "9b", 0.0267, 0.6692, 0.7626], ["O", "9b", 0.0315, 0.3612, 0.2616]], "relaxed_in": "r²SCAN+U (U = 2.3 eV on Co)", "starting_structure": "a calculated one, made by putting other elements into a structure from the Materials Project or the Crystallography Open Database and relaxing it with the learned potential PET-OMat"}, "ground_state": {"method": "r²SCAN+U", "program": "dft", "energy_above_hull_meV_per_atom": 23, "band_gap_eV": 3.35, "magnetic_order": "none"}, "notes_on_the_results": {"notes": ["The gap with spin–orbit coupling is HSE06's, less the 0.01 eV that the coupling takes from the gap in r²SCAN on this structure."]}, "run_times": {"this_property": ["HSE06 single point with band energies (10 atoms, 4×4×4 k-mesh, bands at 2 k-points): 8 s on 16 vCPUs (AMD EPYC).", "r²SCAN single point, 2 runs (10 atoms): 5 s (100 k-points) and 10 s (448 k-points) on 4 vCPUs (AMD EPYC).", "r²SCAN single point with band energies, 3 runs (10 atoms, 100 k-points): from 8 s (bands at 53 k-points) to 13 s (bands at 146 k-points) on 4 vCPUs (AMD EPYC), summing to 29 s.", "r²SCAN+SOC single point with band energies (10 atoms, 100 k-points, with a search for the band edges over many further k-points): 11 s on 16 vCPUs (AMD EPYC).", "Together these used 8.0 vCPU-minutes.", "Of these, the runs added for a hybrid functional (methods run: HSE06) used 2.1 vCPU-minutes.", "Of these, the runs added for a study of the band edges with spin–orbit coupling (methods run: r²SCAN, r²SCAN+SOC) used 5.9 vCPU-minutes.", "A calculation may also rest on runs that weren't added for it."]}}